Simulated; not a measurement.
{"formula": "InAl2As3", "space_group": "Cc", "property": "surface energy and band edges", "of": {"face": "(0 0 1)", "terminations": ["half a plane of As, with As at 0.14 Å beneath it as cut", "half a plane of As, with InAl2 at 2.46 Å beneath it as cut"]}, "method": {"name": "r²SCAN+rVV10 on a slab", "program": "dft"}, "notes": ["The cut leaves half of one plane on each side, and a face that ends in a whole plane can have very different values.", "The cut breaks 6.9 Al–As (2.46 to 2.47 Å) and 4.6 In–As (2.61 to 2.63 Å) bonds per nm², for the two new faces together.", "The slab's two sides differ, so its energy and stress are their means, and any pair of numbers is in the order of the terminations.", "The slab is bare and stoichiometric. A learned potential (PET-OMat) chose its cut.", "The remaining notes are on the crystal's structure and ground state.", "The gap in r²SCAN+rVV10 is typically 20 to 30% too narrow, by our tests."], "caution": "Some of these results are doubtful; see the notes after them.", "structure": {"cell": {"a": 7.094, "b": 12.304, "c": 7.09, "beta": 109.35}, "sites": [["In", "4a", 0, 0.0862, 0], ["Al", "4a", 0.0007, 0.2534, 0.5007], ["Al", "4a", 0.0006, 0.4172, 1], ["As", "4a", 0.1075, 0.4178, 0.3675], ["As", "4a", 0.1329, 0.2605, 0.8693], ["As", "4a", 0.1367, 0.0926, 0.3901]], "relaxed_in": "r²SCAN+rVV10", "starting_structure": "a calculated one from the Alexandria database", "slab": {"atoms": 36, "thickness_A": 20.1, "surface_cell": {"a": 7.09, "b": 7.1, "gamma": 60.0}}}, "values": {"mean_surface_energy_J_per_m2": null, "ionisation_energy_eV": null, "electron_affinity_eV": null}, "ground_state": {"method": "r²SCAN+rVV10", "program": "dft", "energy_above_hull_meV_per_atom": 3, "magnetic_order": "none"}, "notes_on_the_results": {"notes": ["As cut, the slab has an electric field inside, from a polar cut or from charge that passes between its sides, and it wasn't relaxed. Another termination of this face needn't have one. Such a field tilts a slab's levels, and makes its energy depend on its thickness. So its figures are unreliable, and none is given as a value."], "on_the_method": {"known_error": "None applies, since it gives no value."}}, "run_times": {"this_property": ["The learned potential PET-OMat, first guess at the structure, which DFT may not use (12 atoms): 8 s on 4 vCPUs (Intel Xeon).", "The learned potential PET-OMat, screening and relaxations of candidate slabs, 5 runs (at most 128 atoms): from 70 s (1 face) to 5.9 min (14 faces) on 16 vCPUs (AMD EPYC), summing to 12 min.", "r²SCAN+rVV10 relaxation in a fixed cell (24 atoms, 9 k-points, cell with vacuum, 4 steps): 99 s on 4 vCPUs (Intel Xeon Platinum 8259CL).", "r²SCAN+rVV10 relaxation in a fixed cell, 3 runs (cell with vacuum, 5 steps): from 37 s (36 atoms, 9 k-points) to 1.8 min (96 atoms, 4 k-points) on 16 vCPUs (AMD EPYC), summing to 3.2 min.", "r²SCAN+rVV10 single point, 7 runs: from 13 s (12 atoms, 36 k-points) to 23 s (12 atoms, 45 k-points) on 4 vCPUs, summing to 2.3 min.", "r²SCAN+rVV10 single point, 19 runs: from 19 s (36 atoms, 9 k-points, cell with vacuum) to 2.6 min (36 atoms, 64 k-points, cell with vacuum) on 16 vCPUs (AMD EPYC), summing to 18 min.", "r²SCAN+rVV10 single point with band energies, 2 runs (cell with vacuum): 42 s (36 atoms, 9 k-points, bands at 20 k-points) and 3.5 min (96 atoms, 4 k-points, bands at 12 k-points) on 16 vCPUs (AMD EPYC).", "r²SCAN+rVV10 single point with band energies, 2 runs (12 atoms, bands at 1 k-point): 14 s (3×3×3 k-mesh) and 16 s (36 k-points) on 4 vCPUs (AMD EPYC).", "HSE06 single point with band energies (12 atoms, 36 k-points, bands at 2 k-points): 38 s on 16 vCPUs (AMD EPYC).", "HSE06 single point, 2 runs (cell with vacuum): 3.4 min (24 atoms, 4 k-points) and 19 min (60 atoms, 2 k-points) on 16 vCPUs (AMD EPYC).", "Together these used 16 vCPU-hours.", "These runs were for 8 cuts of its faces together."]}}